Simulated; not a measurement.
{"formula": "Mg2CoIn8", "space_group": "P4/mmm", "property": "magnetic ground state among collinear orders", "method": {"name": "r²SCAN", "program": "dft", "known_error": "On metals of V to Ni other than oxides and halides in our tests, it told rightly whether a magnet has a net moment or is an antiferromagnet in 82 of 96, made strong magnets' net moments 14% too large on average, and gave moments to 13 of 22 that have no magnetic order. Its competing phases and elements may have used any of our builds. Put on one zero, their energies agreed within 0.13 meV per atom in nine of ten, but about one magnetic run in fifty ended in another state."}, "notes": ["The moments are spins alone, and a site's is that within a sphere whose radius is about 0.4 of its atom's shortest bond.", "r²SCAN puts the magnetic metals Cr, Fe and Co too low in energy beside many of their compounds, so one that has been made can seem unstable, most of all where that element is among its competing phases.", "Plain r²SCAN's moments in the antiferromagnetic metals that we tested were about right where the measured ones are large, but 1 to 2 μB too high where those are about 2 μB or less. Plain r²SCAN also gives moments, small or large, to many metals that have no magnetic order."], "caution": "Some of these results are doubtful; see the notes after them.", "values": {"magnetic_order": "antiferromagnetic", "kind_of_order_is_decided_in_this_method": true, "net_moment_μB_per_formula_unit": 0.0, "site_moments_μB": {"Co": [0.93, -0.93]}, "list_of_orders": [{"order": "spins opposed in none of the Co–Co pairs at 4.46 Å and all at 12.54 Å", "energy_meV_per_magnetic_atom": -5.2}, {"order": "spins opposed in half of the Co–Co pairs at 4.46 Å and all at 12.54 Å", "energy_meV_per_magnetic_atom": -4.7}, {"order": "the ground state's order (spins opposed in all of the Co–Co pairs at 4.46 Å and none at 12.54 Å)", "energy_meV_per_magnetic_atom": -3.3}, {"order": "parallel spins (0.3 μB on Co)", "energy_meV_per_magnetic_atom": 0}]}, "structure": {"cell": {"a": 4.475, "c": 12.478}, "sites": [["Mg", "2g", 0, 0, 0.3067], ["Co", "1a", 0, 0, 0], ["In", "2e", 0, 0.5, 0.5], ["In", "2h", 0.5, 0.5, 0.3059], ["In", "4i", 0, 0.5, 0.1198]], "relaxed_in": "r²SCAN", "starting_structure": "a calculated one from the Alexandria database"}, "ground_state": {"method": "r²SCAN", "program": "dft", "energy_above_hull_meV_per_atom": 50}, "notes_on_the_results": {"notes": ["By their coarse meshes of k-points, the list's energies can be several meV off.", "Spins are opposed in all of the Co–Co pairs at 4.47 Å and in none at 6.33 Å. The spins form alternating (110) layers, 3.2 Å apart.", "This is the lowest state found from seven collinear starts. The list's distances and energies, per Co, are from rougher runs with fewer k-points, on the structure relaxed from parallel spins. With the two compared states relaxed and with the full k-points, this state lies 13.8 meV per Co below parallel spins. The order that is lowest in the list has no final run to set against this one, so the pattern of the opposed spins is in doubt. The list leaves out further states, from +5.4 up."]}}